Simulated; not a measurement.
{"formula": "Hg2SO4", "space_group": "P2/c", "property": "band gap under pressure", "method": {"name": "r²SCAN+rVV10, from cells of slightly less and more volume with the shape and atoms relaxed, at 0 K", "program": "dft", "known_error": "In our tests of r²SCAN on nine mostly stiff crystals without moments, the gap's dE/d ln V was on average 1.0 eV from the measured one and its dE/dP 7 meV per GPa, though a soft crystal's error per GPa can be many times that."}, "notes": ["Its molecules, chains or layers are only weakly bound to one another, so the modulus, and any slope per GPa, is rough.", "The slopes leave out spin–orbit coupling, which can change them.", "The remaining notes are on the crystal's structure and ground state.", "The gap in r²SCAN+rVV10 is typically 20 to 30% too narrow, by our tests."], "caution": "Some of these results are doubtful; see the notes after them.", "values": {"gap_slope_with_pressure_meV_per_GPa": -6.8, "gap_slope_with_log_volume_eV": 0.3, "least_direct_gap_slope_with_log_volume_eV": -0.39, "hydrostatic_bulk_modulus_GPa": 44.4}, "structure": {"cell": {"a": 6.309, "b": 4.366, "c": 8.332, "beta": 92.38}, "sites": [["Hg", "4g", 0.3089, 0.061, 0.0267], ["S", "2e", 0, 0.4402, 0.25], ["O", "4g", 0.0025, 0.2343, 0.1043], ["O", "4g", 0.1961, 0.3811, 0.7595]], "relaxed_in": "r²SCAN+rVV10", "starting_structure": "a measured one from the Crystallography Open Database"}, "ground_state": {"method": "r²SCAN+rVV10", "program": "dft", "energy_above_hull_meV_per_atom": 0, "band_gap_eV": 2.37, "band_gap_with_spin_orbit_eV": 2.4, "magnetic_order": "none"}, "notes_on_the_results": {"notes": ["With 2% less and more volume (steps of 0.02 in ln V), and the shape and atoms relaxed, the pressure changes by +0.94 and −0.83 GPa, which is a bulk modulus of 44.4 GPa. Each 1% of volume changes a by 0.09%, b by 0.63% and c by 0.27%, and the angles too.", "The r²SCAN+rVV10 gap changes by −4 meV when squeezed and by +8 meV when stretched, so dE/d ln V is 0.30 eV and dE/dP is −6.8 meV per GPa. The two sides differ, so that slope is rough.", "The least direct gap changes by +10 meV when squeezed and by −6 meV when stretched, so its dE/d ln V is −0.39 eV and its dE/dP is 8.7 meV per GPa.", "A slope of under 1 eV in the volume is within the method's error, so even its sign is unsure."]}, "run_times": {"this_property": ["r²SCAN+rVV10 relaxation in a fixed cell, 9 runs (14 atoms, 180 k-points): from 9 s (1 step) to 37 s (6 steps) on 16 vCPUs (AMD EPYC), summing to 3.2 min.", "r²SCAN+rVV10 single point with band energies, 3 runs (14 atoms, 48 k-points, bands at 69 k-points): 8 to 10 s each on 16 vCPUs (AMD EPYC), summing to 27 s.", "Together these used 58 vCPU-minutes."]}}